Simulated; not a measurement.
{"property": "XPS core-level shifts at a defect", "host": "monoclinic HfO₂", "formula": "HfO2", "space_group": "P2_1/c", "defect": "C on a site of O next to Sc on a site of Hf", "symbol": "C_O–Sc_Hf(+3)", "charge": 3, "series": ["Core-level shifts of C in monoclinic HfO₂", "Core-level shifts of Sc in monoclinic HfO₂", "Core-level shifts of the host's atoms around a guest on a site of O next to Sc on a site of Hf in monoclinic HfO₂"], "method": "Every value is calculated by DFT, and not measured, in the plane-wave PAW program VASP 6.6.1. The cell has 144 sites, on a lattice from r²SCAN in our DFT code, with one mean-value k-point, a cutoff of 410 eV and the PAW files C, Hf_sv_GW, O and Sc_sv. The start is the lowest state of this charge in an earlier search of many sites, shapes and spins, in r²SCAN and HSE06. Its relaxation is in the meta-GGA r²SCAN, as a closed shell. That state's bonds, charges and core levels are used to choose at most three atoms, within 5.5 Å of the defect. On that structure, r²SCAN, the screened hybrid HSE06 and the GGA PBEsol give each one's binding energy as the difference of two total energies (ΔSCF), without and with a whole core hole. Its electron leaves the cell, the valence electrons relax, and the atoms and the other core electrons are held. The hole has no spin, and there is no spin–orbit coupling. Such an energy holds a constant of the PAW file, so only its shift is given, from a reference in the same supercell. Our own code aligns each cell with the perfect one by its far atoms' core levels, and takes out the potential of a charged defect's images, as Kumagai and Oba's point charges (Phys. Rev. B 89, 195205) in the crystal's calculated static permittivity. Bader charges are from critic2, with the smooth valence density summed in the whole density's basins, so they can differ from all-electron ones. The warm-ups start from neutral atoms' density, which in a charged cell draws a harmless warning from VASP's mixer (BRMIX).", "definitions": "A positive shift is to a higher binding energy. It's that between two peaks of one sample, with one Fermi level, in the limit of few defects. A defect that moves the Fermi level also moves all the peaks together, which isn't counted. A charged defect's own potential is counted, with no screening by free carriers or by a nearby defect of the other sign. The initial-state part is from the Kohn–Sham core level in the ground state, and the screening part is the rest, which is negative where the electrons screen the hole better than at the reference. The final state is the one that an SCF with a closed shell reached, and there are no satellites, widths or intensities. Few atoms lie beside a dilute defect, so a shift doesn't show that its peak could be seen. A small v is a vacancy.", "lab_check": "This method missed its lab check, whose mark was a mean miss of 25%. On 36 shifts of a host's atom with one or two known bonds changed, r²SCAN's mean miss was 0.63 eV, or 56% of the measured shifts' mean size (59% in HSE06 and 52% in PBEsol). Of the 34 that were measured at 0.3 eV or more, it gave 33 the right sign and 1 almost no shift, but it gave the smaller shift of Si–H in silicon the wrong sign. All are lines of O, C, Si, Ge or As, so no metal's line was checked, and none was measured at a lone defect in a bulk crystal. They are of the same bond at a surface, at an interface or in a film, where its strain, screening and charge differ. Our shift was too large in 13 of the 14 where our defect was charged (mostly O–H), and too small in 15 of the 22 where it was neutral. On 6 shifts between two forms of a guest, mostly in heavily doped or implanted samples, r²SCAN's mean miss was 2.55 eV (89%), with every sign right. Most of that miss is from two shifts in SiO₂ between forms of opposite charge, which it made about 2.5 times too large.", "known_error": "In our tests in r²SCAN, a cell about twice as large moved 35 shifts at 16 charged defects by a mean 0.02 eV (1.5% of their mean size) and at most 0.08, and 12 shifts at 6 neutral ones by a mean 0.04 eV (6%) and at most 0.15, at a deep defect in silicon. A cutoff of 600 eV with harder PAW files for the light elements moved 20 shifts by a mean 0.01 eV (0.7%). Like atoms' core levels in the perfect cells differ by up to 0.04 eV, and mostly by under 0.01, so a shift of under 0.1 eV means little. Searching 61 defects again, with three times the random moves, found a lower state at 7 of their 183 stable charges (4%).", "lines": [{"line": "C 1s", "atom": "C1", "which": "the defect's own C", "neighbours_in_r²SCAN": "2 O at 1.33 to 1.36 Å, 2 Hf at 2.34 to 2.62 Å and 1 Sc at 2.39 Å", "Bader_charge_in_r²SCAN_e": 1.02, "against": "the line of C_i(+4) in the same crystal", "note": "With the hole the lowest empty level lies only 0.09 eV in r²SCAN and 0.06 eV in PBEsol above the highest filled one, at this k-point. So some charge may have fallen towards that hole, or another final state may lie close by, and this shift is less sure.", "shift_eV": {"r²SCAN": -3.14, "HSE06": -2.85, "PBEsol": -3.05}, "agreement_between_methods": "The three methods agree on the sign. They span 0.29 eV, or 10% of their mean size.", "parts_in_r²SCAN_eV": {"initial_state": -2.6, "screening": -0.54}, "alignment_and_images_included_in_r²SCAN_eV": -0.26, "reference_sites_in_r²SCAN": [{"neighbours": "4 O at 1.39 to 1.43 Å and 4 Hf at 2.61 to 2.81 Å", "Bader_charge_e": 2.1}]}, {"line": "Sc 2p", "atom": "Sc2", "which": "the defect's own Sc", "neighbours_in_r²SCAN": "6 O at 2.00 to 2.31 Å and 1 C at 2.39 Å", "Bader_charge_in_r²SCAN_e": 2.05, "against": "the line of Sc_Hf(-1) in the same crystal", "shift_eV": {"r²SCAN": 1.15, "HSE06": 1.21, "PBEsol": 1.1}, "agreement_between_methods": "The three methods agree on the sign. They span 0.11 eV, or 10% of their mean size.", "parts_in_r²SCAN_eV": {"initial_state": 1.14, "screening": 0.01}, "alignment_and_images_included_in_r²SCAN_eV": 0.75, "reference_sites_in_r²SCAN": [{"neighbours": "7 O at 2.06 to 2.32 Å", "Bader_charge_e": 2.11}]}, {"line": "O 1s", "atom": "O4", "which": "the O whose bonds the defect changes most, or one of several such, which is on or near a site of its own, 1.4 Å from the nearest part of the defect", "neighbours_in_r²SCAN": "1 C at 1.36 Å, 1 Sc at 2.31 Å and 2 Hf at 2.31 to 2.33 Å", "Bader_charge_in_r²SCAN_e": -1.29, "against": "the line of O on the same kind of site in the perfect crystal", "shift_eV": {"r²SCAN": 3.29, "HSE06": 3.4, "PBEsol": 3.13}, "shift_from_the_mean_line_of_all_its_sites_eV": {"r²SCAN": 3.04, "HSE06": 3.14, "PBEsol": 2.89}, "agreement_between_methods": "The three methods agree on the sign. They span 0.27 eV, or 8% of their mean size.", "parts_in_r²SCAN_eV": {"initial_state": 3.09, "screening": 0.2}, "alignment_and_images_included_in_r²SCAN_eV": 0.5, "reference_sites_in_r²SCAN": [{"share": 0.5, "neighbours": "4 Hf at 2.14 to 2.25 Å", "Bader_charge_e": -1.35, "shift_from_the_mean_eV": 0.24}, {"is_this_atom's": true, "share": 0.5, "neighbours": "3 Hf at 2.04 to 2.14 Å", "Bader_charge_e": -1.29, "shift_from_the_mean_eV": -0.24}]}], "structure_in_r²SCAN": {"shape": "One C lies between the sites, with 2 O at 1.33 to 1.36 Å, 2 Hf at 2.34 to 2.62 Å and 1 Sc at 2.39 Å. One Sc lies 0.47 Å from a 7-fold site of Hf, with 6 O at 2.00 to 2.31 Å and 1 C at 2.39 Å. A 3-fold site of O is empty, 1.25 Å from the C and 2.44 Å from the Sc. Those two atoms are 2.39 Å apart. The empty site of O is of kind 2 of 2, which has 3 Hf at 2.04 to 2.14 Å in the perfect crystal.", "largest_force_eV_per_Å": 0.04, "triplet_above_the_closed_shell_at_this_structure_and_k_point_eV": 2.88, "nearest_and_most_shifted_atoms": {"columns": "atom, x, y and z (Å from the defect's middle), Bader charge (e), and initial-state shift (eV; C 1s, Hf 4f, O 1s and Sc 2p) from its own site in the perfect crystal, or for one of the defect's own atoms from its reference", "rows": ["C1 0.879 0.152 0.398 +1.02 -2.60", "Sc2 -1.240 -0.926 0.151 +2.05 +1.14", "O3 0.964 -1.143 0.109 -1.30 +2.94", "O4 0.176 0.234 1.557 -1.29 +3.09", "O5 -1.554 -2.275 -1.292 -1.33 +0.55", "O6 -1.950 -2.330 1.392 -1.33 +0.69", "O7 -2.407 0.395 1.225 -1.35 +0.61", "O8 2.782 0.402 1.173 -1.27 +1.08", "O9 -1.792 0.336 -1.426 -1.36 +0.89", "Hf10 2.238 1.946 -0.256 +2.58 +0.47", "Hf11 -0.426 1.486 -2.556 +2.63 +0.68", "O12 1.312 2.446 -2.068 -1.30 +0.75", "Hf13 1.782 -1.188 2.456 +2.60 +1.07", "O14 0.773 -0.072 -3.090 -1.30 +0.54", "O15 0.892 3.279 0.458 -1.29 +0.61", "O16 -1.421 2.962 -1.267 -1.35 +0.54", "O17 3.061 -2.302 1.310 -1.34 +1.04", "O18 0.431 -2.553 2.961 -1.30 +0.91", "Hf19 2.157 -3.421 -0.371 +2.65 +0.88"]}, "references": {"C_i(+4)": "One C lies between the sites, with 4 O at 1.39 to 1.43 Å and 4 Hf at 2.61 to 2.81 Å. Of the host's other atoms, these have drawn apart: Hf–O from 2.14 to 2.90 Å, O–Hf from 2.16 to 2.97 Å and Hf–O from 2.14 to 2.81 Å.", "Sc_Hf(-1)": "One Sc lies on a 7-fold site of Hf, with 7 O at 2.06 to 2.32 Å."}, "primitive_cell_Å": ["5.1136 0.0000 -0.0068", "0.0000 5.1816 0.0000", "-0.8647 0.0000 5.2237"], "supercell_matrix": [[-1, 2, -1], [1, 2, 1], [2, -1, -1]], "nearest_image_Å": 12.4}, "run_times": ["r²SCAN relaxation in VASP, with core levels and a triplet's single point, 3 runs (144 to 145 atoms): 564 to 1,305 s each on 16 vCPUs (AMD EPYC, Intel Xeon).", "r²SCAN relaxation of the perfect cell in VASP, with core levels and Bader charges (144 atoms): 341 s on 16 vCPUs (AMD EPYC).", "r²SCAN single point in VASP, and its Bader charges in critic2, 4 runs (144 to 145 atoms): 246 to 374 s each on 16 vCPUs (AMD EPYC, Intel Xeon).", "r²SCAN single points without a core hole and with each, in VASP, from a semilocal warm-up, 4 runs (144 to 145 atoms): 415 to 4,821 s each on 16 vCPUs (AMD EPYC).", "HSE06 single point without a core hole, in VASP, from a semilocal warm-up, 4 runs (144 to 145 atoms): 1,096 to 2,398 s each on 16 vCPUs (AMD EPYC, Intel Xeon).", "HSE06 single point with a core hole, in VASP, from a semilocal warm-up, 7 runs (144 to 145 atoms): 1,254 to 2,424 s each on 16 vCPUs (AMD EPYC, Intel Xeon).", "PBEsol single points without a core hole and with each, in VASP, from a semilocal warm-up, 4 runs (144 to 145 atoms): 272 to 728 s each on 16 vCPUs (AMD EPYC).", "PBEsol single point without a core hole, in VASP, from a semilocal warm-up (144 atoms): 222 s on 16 vCPUs (AMD EPYC)."]}